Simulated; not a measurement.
{"formula": "NdTbCl3", "space_group": "C2/m", "property": "refractive index and optical absorption", "method": {"name": "r²SCAN+rVV10 by independent particles, moved to HSE06's gap, without excitons, local fields, phonons or spin–orbit coupling", "program": "our DFT code", "known_error": "We have no test with 4f electrons held in the core, and in our tests on 54 other crystals with direct gaps over 1.2 eV, it missed the refractive index measured below the gap by 3% on average."}, "notes": ["The 4f electrons of Nd and Tb are held in the core, so every transition from or to them is missing, and the real crystal can absorb light below these onsets.", "The onsets share the error of HSE06's gap. In our tests on six semiconductors with 4f electrons in the core, HSE06's gap was narrower than the measured one, mostly an edge of absorption, by 0.35 eV on average and by up to 0.6.", "Coordinates of k are in the reciprocal axes of the conventional cell.", "The remaining notes are on the crystal's structure and ground state.", "Nd and Tb are calculated as trivalent, with their 4f electrons held in the core, so those moments and levels are left out. Their PAW files are pslibrary's, regenerated with an added f projector that was set by agreement with VASP.", "Nd is really divalent in salts such as its diiodide, but is held trivalent here. This crystal's salt-forming anions can't take three electrons from each Nd, so it may really hold Nd²⁺, with another gap, volume and energy, or lie above a mixture that does."], "structure": {"cell": {"a": 15.125, "b": 3.894, "c": 10.305, "beta": 117.19}, "sites": [["Nd", "4i", 0.139, 0, 0.2945], ["Tb", "4i", 0.4091, 0, 0.0518], ["Cl", "4i", 0.0555, 0, 0.742], ["Cl", "4i", 0.2294, 0, 0.1127], ["Cl", "4i", 0.3474, 0, 0.4865]], "relaxed_in": "r²SCAN+rVV10", "starting_structure": "a calculated one from the Alexandria database"}, "values": {"refractive_index_at_long_wavelengths": 2.77, "electronic_permittivity": 7.68, "refractive_index_at_589_nm": 2.26, "refractive_index_at_589_nm_by_polarisation": {"along b": 2.53, "at 21° from a": 1.82, "at 48° from c": 2.85}, "birefringence_at_long_wavelengths": 0.317, "birefringence_at_589_nm": 1.036, "abbe_number": null, "onset_of_direct_absorption_at_1_per_μm_eV": 1.22, "onset_above_band_gap_eV": 0.1, "onset_of_direct_absorption_at_10_per_μm_eV": 1.41, "direct_absorption_at_589_nm_per_μm": 37, "efficiency_of_an_ideal_solar_cell_0.5_μm_thick_by_direct_absorption_percent": 29.8}, "ground_state": {"method": "r²SCAN+rVV10", "program": "our DFT code", "energy_above_hull_meV_per_atom": 2, "magnetic_order_without_4f_moments": "none"}, "notes_on_the_results": {"notes": ["Every transition is moved up by 0.40 eV, which makes the least direct gap 1.20 eV, as in HSE06. The band gap in HSE06 is 1.13 eV, and without phonons nothing is absorbed between the two.", "The transition across r²SCAN+rVV10's least direct gap, at a point near k = (0, 0.34, 0), is weak: its Kane energy 2|p|²/m is 0.06 eV, as a mean over polarisations. The first transition at that point whose mean Kane energy is 1 eV or more lies 2.90 eV higher.", "Some polarisation reaches 1 per μm at 1.20 eV, and at 1.32 eV all of them do, a spread of 0.12 eV. The first polarisation lies at 5° from a and the last at 16° from c, 73° apart.", "Up to 8 eV, the mean ε₂, smoothed by 0.1 eV, has peaks of 7.5 at 1.5 eV, 8.1 at 2.0 eV and 3.2 at 5.1 eV.", "Light of 589 nm lies above the direct gap, so the index there is the real part of a complex one, which we haven't tested and which can change fast with the wavelength. The mean index doesn't rise from 656 nm to 486, where it is 3.03 and 2.11, so it has no Abbe number.", "Sunlight (AM1.5G) offers 43.5 mA/cm² above the band gap of 1.13 eV, of which a film 500 nm thick on a mirror, with no reflection at its front, absorbs 38.9 by direct transitions. With only the radiative loss of a perfect absorber with that gap, a film's efficiency would be 29.8%."]}, "run_times": {"this_property": ["Our DFT code, HSE06 single point with band energies (10 atoms, 81 k-points, bands at 10 k-points): 8.2 min on 16 vCPUs (Intel Xeon).", "Our DFT code, r²SCAN+rVV10 single point with independent-particle optics (10 atoms, 144 k-points, 112 bands, k·p interpolation between the k-points): 41 s on 16 vCPUs (Intel Xeon).", "Our DFT code, r²SCAN+rVV10 single point with independent-particle optics (10 atoms, 144 k-points, 1 k-point for the optics, 36 empty bands): 21 s on 16 vCPUs (Intel Xeon).", "Together these used 2.5 vCPU-hours."]}}